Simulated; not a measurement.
{"series": "on several surfaces: first SiHCl₃ binds at X–H and loses Cl as HCl; and in this step the grafted group loses Cl as HCl to another X–H", "what_changes": "the surface", "about": "These values are gathered from the members' own records, and the series may have further members that aren't given here. A pair of members is compared in the methods that have both. The methods disagree on it if two put it in opposite orders, each by more than any stated margin, and it's otherwise too close to tell if one is within that margin. Signs are counted likewise. A percentage is null where the mean size is within the margin. Agreement between methods doesn't show that they're right.", "quantities": [{"quantity": "the barrier from the lowest earlier minimum on the surface to the saddle, in eV", "methods_and_checks": [{"for": ["amorphous InGaZnO₄ with 6.9 OH per nm²", "hydroxylated α-Al₂O₃(0001), with 15.3 bridging OH per nm²", "β-Si₃N₄(0001) with 6.0 NH₂ and 6.0 NH per nm²"], "about": "Plane-wave PAW DFT on slabs in the DFT code, with no zero-point terms. A learned potential proposed the structures, r²SCAN+rVV10 converged them, and any other method is a single point on those. This sort of step missed our check against measurements. Against 4 measured apparent activation energies, of silanes with silica's OH and of water with Al–CH₃, with zero-point terms added, r²SCAN+rVV10 was off by 0.27 eV on average (31% of their mean size), and too low in 2. On the same structures the error was 0.26 eV (30%) in HSE06-D3(BJ), 0.28 eV (33%) in rev-vdW-DF2, 0.48 eV (56%) in RPBE. Of 5 differences over 0.3 eV between those cases, r²SCAN+rVV10 had the right sign in 3, and was off by 0.45 eV (55%) on average. One reference was measured in supercritical CO₂, and one is our slope through two measured rates. No barrier of a metal precursor, or on a nitride, was checked. As a rough test of energies, one molecule's ligand exchanges in r²SCAN+rVV10 released this share of a whole cycle's measured heat, which includes the film's condensation: 72% for Al₂O₃. RPBE has no dispersion term, so can put a state that dispersion binds, as it does a large adsorbed molecule, far too high. The methods' agreement is therefore also counted without it."}, {"for": ["amorphous SiO₂ with 4.1 OH per nm²"], "about": "Plane-wave PAW DFT on slabs in the DFT code, with no zero-point terms. A learned potential proposed the structures, r²SCAN+rVV10 converged them, and any other method is a single point on those. This sort of step missed our check against measurements. Against 4 measured apparent activation energies, of silanes with silica's OH and of water with Al–CH₃, with zero-point terms added, r²SCAN+rVV10 was off by 0.27 eV on average (31% of their mean size), and too low in 2. On the same structures the error was 0.26 eV (30%) in HSE06-D3(BJ), 0.28 eV (33%) in rev-vdW-DF2, 0.48 eV (56%) in RPBE. Of 5 differences over 0.3 eV between those cases, r²SCAN+rVV10 had the right sign in 3, and was off by 0.45 eV (55%) on average. One reference was measured in supercritical CO₂, and one is our slope through two measured rates. No barrier of a metal precursor, or on a nitride, was checked. As a rough test of energies, one molecule's ligand exchanges in r²SCAN+rVV10 released this share of a whole cycle's measured heat, which includes the film's condensation: 72% for Al₂O₃. RPBE has no dispersion term, so can put a state that dispersion binds, as it does a large adsorbed molecule, far too high. The methods' agreement is therefore also counted without it. A value “on a cluster” is a hybrid's on the slab, corrected to the named method on a cluster that is cut from it, and so isn't independent of that hybrid's."}], "members": [{"member": "amorphous InGaZnO₄ with 6.9 OH per nm²", "note": "Its own record lists a doubt. Its step draws two distant sites together, and its energies may be far lower at a closer pair. It lies at whichever site of one amorphous patch its own search chose, so a difference from another member can be that of their sites.", "r²SCAN+rVV10": 0.57, "HSE06-D3(BJ)": 0.62, "rev-vdW-DF2": 0.63, "RPBE": 0.81, "ωB97M-V": 0.61}, {"member": "amorphous SiO₂ with 4.1 OH per nm²", "note": "Its first exchange was kept to paired silanols, and so may be at another site than that exchange's own record has. It lies at whichever site of one amorphous patch its own search chose, so a difference from another member can be that of their sites.", "r²SCAN+rVV10": 1.07, "CCSD(T) on a cluster": 1.22, "HSE06-D3(BJ)": 1.13, "rev-vdW-DF2": 1.03, "RPBE": 1.18, "ωB97M-V": 1.16}, {"member": "hydroxylated α-Al₂O₃(0001), with 15.3 bridging OH per nm²", "r²SCAN+rVV10": 0.48, "HSE06-D3(BJ)": 0.42, "rev-vdW-DF2": 0.44, "RPBE": 0.53, "ωB97M-V": 0.49}, {"member": "β-Si₃N₄(0001) with 6.0 NH₂ and 6.0 NH per nm²", "note": "Only a later part of the step has a saddle."}], "agreement": {"margin": 0.03, "all methods but RPBE and CCSD(T) on a cluster": {"on_each_member's_sign": {"agree": 3, "disagree": 0}, "on_each_pair's_order": {"agree": 3, "disagree": 0}}, "all methods": {"on_each_member's_sign": {"agree": 3, "disagree": 0}, "on_each_pair's_order": {"agree": 3, "disagree": 0}}, "HSE06-D3(BJ) against r²SCAN+rVV10": {"on_each_member's_sign": {"agree": 3, "disagree": 0}, "on_each_pair's_order": {"agree": 3, "disagree": 0}, "mean_difference": 0.0167, "mean_absolute_difference_as_percent_of_the_mean_size": 8.0, "mean_absolute_difference_in_changes_between_members_as_percent_of_their_mean_size": 20.3}, "rev-vdW-DF2 against r²SCAN+rVV10": {"on_each_member's_sign": {"agree": 3, "disagree": 0}, "on_each_pair's_order": {"agree": 3, "disagree": 0}, "mean_difference": -0.00667, "mean_absolute_difference_as_percent_of_the_mean_size": 6.6, "mean_absolute_difference_in_changes_between_members_as_percent_of_their_mean_size": 16.9}, "ωB97M-V against r²SCAN+rVV10": {"on_each_member's_sign": {"agree": 3, "disagree": 0}, "on_each_pair's_order": {"agree": 3, "disagree": 0}, "mean_difference": 0.0467, "mean_absolute_difference_as_percent_of_the_mean_size": 6.6, "mean_absolute_difference_in_changes_between_members_as_percent_of_their_mean_size": 13.6}, "RPBE against r²SCAN+rVV10": {"on_each_member's_sign": {"agree": 3, "disagree": 0}, "on_each_pair's_order": {"agree": 3, "disagree": 0}, "mean_difference": 0.133, "mean_absolute_difference_as_percent_of_the_mean_size": 18.9, "mean_absolute_difference_in_changes_between_members_as_percent_of_their_mean_size": 32.2}}}, {"quantity": "the largest rise on the whole way from the reactants to the products, any desorption included, in eV", "methods_and_checks": [{"for": ["amorphous InGaZnO₄ with 6.9 OH per nm²", "hydroxylated α-Al₂O₃(0001), with 15.3 bridging OH per nm²", "β-Si₃N₄(0001) with 6.0 NH₂ and 6.0 NH per nm²"], "about": "Plane-wave PAW DFT on slabs in the DFT code, with no zero-point terms. A learned potential proposed the structures, r²SCAN+rVV10 converged them, and any other method is a single point on those. This sort of step missed our check against measurements. Against 4 measured apparent activation energies, of silanes with silica's OH and of water with Al–CH₃, with zero-point terms added, r²SCAN+rVV10 was off by 0.27 eV on average (31% of their mean size), and too low in 2. On the same structures the error was 0.26 eV (30%) in HSE06-D3(BJ), 0.28 eV (33%) in rev-vdW-DF2, 0.48 eV (56%) in RPBE. Of 5 differences over 0.3 eV between those cases, r²SCAN+rVV10 had the right sign in 3, and was off by 0.45 eV (55%) on average. One reference was measured in supercritical CO₂, and one is our slope through two measured rates. No barrier of a metal precursor, or on a nitride, was checked. As a rough test of energies, one molecule's ligand exchanges in r²SCAN+rVV10 released this share of a whole cycle's measured heat, which includes the film's condensation: 72% for Al₂O₃. RPBE has no dispersion term, so can put a state that dispersion binds, as it does a large adsorbed molecule, far too high. The methods' agreement is therefore also counted without it."}, {"for": ["amorphous SiO₂ with 4.1 OH per nm²"], "about": "Plane-wave PAW DFT on slabs in the DFT code, with no zero-point terms. A learned potential proposed the structures, r²SCAN+rVV10 converged them, and any other method is a single point on those. This sort of step missed our check against measurements. Against 4 measured apparent activation energies, of silanes with silica's OH and of water with Al–CH₃, with zero-point terms added, r²SCAN+rVV10 was off by 0.27 eV on average (31% of their mean size), and too low in 2. On the same structures the error was 0.26 eV (30%) in HSE06-D3(BJ), 0.28 eV (33%) in rev-vdW-DF2, 0.48 eV (56%) in RPBE. Of 5 differences over 0.3 eV between those cases, r²SCAN+rVV10 had the right sign in 3, and was off by 0.45 eV (55%) on average. One reference was measured in supercritical CO₂, and one is our slope through two measured rates. No barrier of a metal precursor, or on a nitride, was checked. As a rough test of energies, one molecule's ligand exchanges in r²SCAN+rVV10 released this share of a whole cycle's measured heat, which includes the film's condensation: 72% for Al₂O₃. RPBE has no dispersion term, so can put a state that dispersion binds, as it does a large adsorbed molecule, far too high. The methods' agreement is therefore also counted without it. A value “on a cluster” is a hybrid's on the slab, corrected to the named method on a cluster that is cut from it, and so isn't independent of that hybrid's."}], "members": [{"member": "amorphous InGaZnO₄ with 6.9 OH per nm²", "note": "Its own record lists a doubt. Its step draws two distant sites together, and its energies may be far lower at a closer pair. It lies at whichever site of one amorphous patch its own search chose, so a difference from another member can be that of their sites.", "r²SCAN+rVV10": 0.57, "HSE06-D3(BJ)": 0.62, "rev-vdW-DF2": 0.63, "RPBE": 0.81, "ωB97M-V": 0.61}, {"member": "amorphous SiO₂ with 4.1 OH per nm²", "note": "Its first exchange was kept to paired silanols, and so may be at another site than that exchange's own record has. It lies at whichever site of one amorphous patch its own search chose, so a difference from another member can be that of their sites.", "r²SCAN+rVV10": 1.07, "CCSD(T) on a cluster": 1.22, "HSE06-D3(BJ)": 1.13, "rev-vdW-DF2": 1.03, "RPBE": 1.18, "ωB97M-V": 1.16}, {"member": "hydroxylated α-Al₂O₃(0001), with 15.3 bridging OH per nm²", "r²SCAN+rVV10": 0.64, "HSE06-D3(BJ)": 0.61, "rev-vdW-DF2": 0.55, "RPBE": 0.53, "ωB97M-V": 0.59}, {"member": "β-Si₃N₄(0001) with 6.0 NH₂ and 6.0 NH per nm²", "note": "Only a later part of the step has a saddle."}], "agreement": {"margin": 0.03, "all methods but RPBE and CCSD(T) on a cluster": {"on_each_member's_sign": {"agree": 3, "disagree": 0}, "on_each_pair's_order": {"agree": 2, "disagree": 1}}, "all methods": {"on_each_member's_sign": {"agree": 3, "disagree": 0}, "on_each_pair's_order": {"agree": 2, "disagree": 1}}, "HSE06-D3(BJ) against r²SCAN+rVV10": {"on_each_member's_sign": {"agree": 3, "disagree": 0}, "on_each_pair's_order": {"agree": 2, "disagree": 0, "too_close_to_tell": 1}, "mean_difference": 0.0267, "mean_absolute_difference_as_percent_of_the_mean_size": 6.1, "mean_absolute_difference_in_changes_between_members_as_percent_of_their_mean_size": 18.0}, "rev-vdW-DF2 against r²SCAN+rVV10": {"on_each_member's_sign": {"agree": 3, "disagree": 0}, "on_each_pair's_order": {"agree": 2, "disagree": 1}, "mean_difference": -0.0233, "mean_absolute_difference_as_percent_of_the_mean_size": 8.3, "mean_absolute_difference_in_changes_between_members_as_percent_of_their_mean_size": 30.0}, "ωB97M-V against r²SCAN+rVV10": {"on_each_member's_sign": {"agree": 3, "disagree": 0}, "on_each_pair's_order": {"agree": 2, "disagree": 0, "too_close_to_tell": 1}, "mean_difference": 0.0267, "mean_absolute_difference_as_percent_of_the_mean_size": 7.9, "mean_absolute_difference_in_changes_between_members_as_percent_of_their_mean_size": 28.0}, "RPBE against r²SCAN+rVV10": {"on_each_member's_sign": {"agree": 3, "disagree": 0}, "on_each_pair's_order": {"agree": 2, "disagree": 1}, "mean_difference": 0.08, "mean_absolute_difference_as_percent_of_the_mean_size": 20.2, "mean_absolute_difference_in_changes_between_members_as_percent_of_their_mean_size": 70.0}}}, {"quantity": "the reaction energy, in eV", "methods_and_checks": [{"for": ["amorphous InGaZnO₄ with 6.9 OH per nm²", "hydroxylated α-Al₂O₃(0001), with 15.3 bridging OH per nm²", "β-Si₃N₄(0001) with 6.0 NH₂ and 6.0 NH per nm²"], "about": "Plane-wave PAW DFT on slabs in the DFT code, with no zero-point terms. A learned potential proposed the structures, r²SCAN+rVV10 converged them, and any other method is a single point on those. This sort of step missed our check against measurements. Against 4 measured apparent activation energies, of silanes with silica's OH and of water with Al–CH₃, with zero-point terms added, r²SCAN+rVV10 was off by 0.27 eV on average (31% of their mean size), and too low in 2. On the same structures the error was 0.26 eV (30%) in HSE06-D3(BJ), 0.28 eV (33%) in rev-vdW-DF2, 0.48 eV (56%) in RPBE. Of 5 differences over 0.3 eV between those cases, r²SCAN+rVV10 had the right sign in 3, and was off by 0.45 eV (55%) on average. One reference was measured in supercritical CO₂, and one is our slope through two measured rates. No barrier of a metal precursor, or on a nitride, was checked. As a rough test of energies, one molecule's ligand exchanges in r²SCAN+rVV10 released this share of a whole cycle's measured heat, which includes the film's condensation: 72% for Al₂O₃. RPBE has no dispersion term, so can put a state that dispersion binds, as it does a large adsorbed molecule, far too high. The methods' agreement is therefore also counted without it."}, {"for": ["amorphous SiO₂ with 4.1 OH per nm²"], "about": "Plane-wave PAW DFT on slabs in the DFT code, with no zero-point terms. A learned potential proposed the structures, r²SCAN+rVV10 converged them, and any other method is a single point on those. This sort of step missed our check against measurements. Against 4 measured apparent activation energies, of silanes with silica's OH and of water with Al–CH₃, with zero-point terms added, r²SCAN+rVV10 was off by 0.27 eV on average (31% of their mean size), and too low in 2. On the same structures the error was 0.26 eV (30%) in HSE06-D3(BJ), 0.28 eV (33%) in rev-vdW-DF2, 0.48 eV (56%) in RPBE. Of 5 differences over 0.3 eV between those cases, r²SCAN+rVV10 had the right sign in 3, and was off by 0.45 eV (55%) on average. One reference was measured in supercritical CO₂, and one is our slope through two measured rates. No barrier of a metal precursor, or on a nitride, was checked. As a rough test of energies, one molecule's ligand exchanges in r²SCAN+rVV10 released this share of a whole cycle's measured heat, which includes the film's condensation: 72% for Al₂O₃. RPBE has no dispersion term, so can put a state that dispersion binds, as it does a large adsorbed molecule, far too high. The methods' agreement is therefore also counted without it. A value “on a cluster” is a hybrid's on the slab, corrected to the named method on a cluster that is cut from it, and so isn't independent of that hybrid's."}], "members": [{"member": "amorphous InGaZnO₄ with 6.9 OH per nm²", "note": "Its own record lists a doubt. Its step draws two distant sites together, and its energies may be far lower at a closer pair. It lies at whichever site of one amorphous patch its own search chose, so a difference from another member can be that of their sites.", "r²SCAN+rVV10": 0.23, "HSE06-D3(BJ)": 0.25, "rev-vdW-DF2": 0.24, "RPBE": 0.04, "ωB97M-V": 0.24}, {"member": "amorphous SiO₂ with 4.1 OH per nm²", "note": "Its first exchange was kept to paired silanols, and so may be at another site than that exchange's own record has. It lies at whichever site of one amorphous patch its own search chose, so a difference from another member can be that of their sites.", "r²SCAN+rVV10": 0.32, "CCSD(T) on a cluster": 0.21, "HSE06-D3(BJ)": 0.38, "rev-vdW-DF2": 0.32, "RPBE": 0.14, "ωB97M-V": 0.26}, {"member": "hydroxylated α-Al₂O₃(0001), with 15.3 bridging OH per nm²", "r²SCAN+rVV10": 0.51, "HSE06-D3(BJ)": 0.5, "rev-vdW-DF2": 0.42, "RPBE": 0.1, "ωB97M-V": 0.45}, {"member": "β-Si₃N₄(0001) with 6.0 NH₂ and 6.0 NH per nm²", "note": "Its own record lists a doubt. Its largest rise ends at a product far above its lowest.", "r²SCAN+rVV10": 1.14, "HSE06-D3(BJ)": 1.09, "rev-vdW-DF2": 1.11, "RPBE": 1.14, "ωB97M-V": 1.02}], "agreement": {"margin": 0.03, "all methods but RPBE and CCSD(T) on a cluster": {"on_each_member's_sign": {"agree": 4, "disagree": 0}, "on_each_pair's_order": {"agree": 5, "disagree": 0, "too_close_to_tell": 1}}, "all methods": {"on_each_member's_sign": {"agree": 4, "disagree": 0}, "on_each_pair's_order": {"agree": 4, "disagree": 1, "too_close_to_tell": 1}}, "HSE06-D3(BJ) against r²SCAN+rVV10": {"on_each_member's_sign": {"agree": 4, "disagree": 0}, "on_each_pair's_order": {"agree": 6, "disagree": 0}, "mean_difference": 0.005, "mean_absolute_difference_as_percent_of_the_mean_size": 6.4, "mean_absolute_difference_in_changes_between_members_as_percent_of_their_mean_size": 12.3}, "rev-vdW-DF2 against r²SCAN+rVV10": {"on_each_member's_sign": {"agree": 4, "disagree": 0}, "on_each_pair's_order": {"agree": 6, "disagree": 0}, "mean_difference": -0.0275, "mean_absolute_difference_as_percent_of_the_mean_size": 5.9, "mean_absolute_difference_in_changes_between_members_as_percent_of_their_mean_size": 11.3}, "ωB97M-V against r²SCAN+rVV10": {"on_each_member's_sign": {"agree": 4, "disagree": 0}, "on_each_pair's_order": {"agree": 5, "disagree": 0, "too_close_to_tell": 1}, "mean_difference": -0.0575, "mean_absolute_difference_as_percent_of_the_mean_size": 11.4, "mean_absolute_difference_in_changes_between_members_as_percent_of_their_mean_size": 13.4}, "RPBE against r²SCAN+rVV10": {"on_each_member's_sign": {"agree": 4, "disagree": 0}, "on_each_pair's_order": {"agree": 5, "disagree": 1}, "mean_difference": -0.195, "mean_absolute_difference_as_percent_of_the_mean_size": 35.5, "mean_absolute_difference_in_changes_between_members_as_percent_of_their_mean_size": 42.5}}}]}